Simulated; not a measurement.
{"formula": "In12Ga3Sn", "space_group": "Pmmm", "property": "optical response and colour of a metal", "method": {"name": "r²SCAN", "program": "dft", "known_error": "In our tests on 21 metals, its reflectance near 633 nm missed the measured one by 4 percentage points in the median, but by 19 to 28 in copper, TiN and AuAl₂, and in an earlier test by 38 in VN."}, "notes": ["The spectrum is that of independent particles, without local fields or spin–orbit coupling. The free electrons' damping isn't calculated, but taken as 0.1 eV. The transitions between bands are smeared by 0.1 eV, and their lifetimes, which would smooth peaks and dips, are left out.", "A reflectance is a flat surface's at normal incidence, and the colour is that of its mirror reflection in daylight. They and ε are means over polarisations. The film is free-standing and has that mean ε, and the sunlight is AM1.5G. The sphere is far smaller than the wavelength, and a value for a range is a mean over photon energy.", "The lowest plasmon is taken as the first energy at which ε₁ rises through zero with an ε₂ under 2, or under 5 if that zero is sharp. The strongest peak of energy loss can lie far higher. Over 8 eV ε₁ often grazes zero, so the plasmon can be many eV wide, and another zero could have counted. Its energy hasn't been tested against measurement.", "The remaining notes are on the crystal's structure and ground state.", "r²SCAN puts grey tin, the reference for Sn, about 0.1 eV per atom too far below white tin, the metal (against the real difference in Mehl et al., arXiv:2010.07168). So a metal's formation energy can be about 0.1 eV too high for each Sn atom, as our fit to measured intermetallics also finds, with a wide scatter. That changes its energy above the hull only where elemental Sn is a competing phase."], "structure": {"cell": {"a": 4.446, "b": 5.038, "c": 17.777}, "sites": [["In", "1a", 0, 0, 0], ["In", "1c", 0, 0, 0.5], ["In", "2q", 0, 0, 0.2469], ["In", "2r", 0, 0.5, 0.1219], ["In", "2r", 0, 0.5, 0.3645], ["In", "2s", 0.5, 0, 0.1235], ["In", "2s", 0.5, 0, 0.371], ["Ga", "1f", 0.5, 0.5, 0], ["Ga", "2t", 0.5, 0.5, 0.2425], ["Sn", "1h", 0.5, 0.5, 0.5]], "relaxed_in": "r²SCAN", "starting_structure": "a calculated one from the Alexandria database"}, "values": {"unscreened_plasma_energy_of_free_electrons_eV": 9.03, "least_unscreened_plasma_energy_over_polarisations_eV": 8.9, "polarisation_of_plasmon_and_onset": "none, as they are those of the mean ε", "lowest_plasmon_eV": 11.54, "interband_onset_eV": null, "reflectance_percent": {"450 nm": 89, "550 nm": 89, "633 nm": 89, "650 nm": 89}, "permittivity_at_633_nm": {"ε1": -44, "ε2": 19}, "interband_ε2": {"0.5 eV": 112, "0.75 eV": 67, "1 eV": 50, "1.25 eV": 41, "1.5 eV": 34, "2 eV": 17, "3 eV": 5.0, "5 eV": 1.0}, "plasmonic_quality_−ε1/ε2_at_633_nm": 2.3, "colour_CIELAB": {"L*": 96, "a*": 0, "b*": 0, "C*": 0}, "sunlight_absorbed_by_an_opaque_piece_percent": 11, "daylight_through_a_10_nm_film_percent": 13, "width_of_hyperbolic_range_eV": 0.0, "absorption_of_a_small_sphere_in_water_um2_per_um3": {"400 to 700 nm": 3.6, "700 to 1350 nm": 1.1}, "mean_interband_ε2_from_800_to_2500_nm": 55}, "ground_state": {"method": "r²SCAN", "program": "dft", "energy_above_hull_meV_per_atom": 75, "magnetic_order": "none"}, "notes_on_the_results": {"notes": ["The free electrons' plasma energy is 9.03 eV (9.1 along a, 9.0 along b and 8.9 along c). With the transitions between bands, the lowest plasmon lies at 11.54 eV, where the mean ε₁ rises through zero and ε₂, with the free electrons' part, is 0.08.", "The mean ε₂ of the transitions between bands is already over 1 at 0.3 eV, the lowest energy that is looked at, so no onset is given. A clear window, in which it stays under 1 just above the plasmon, is looked for only where the plasmon lies under 5 eV.", "The absorption of a small sphere of it in water has no strong, clear peak between 0.5 and 5 eV, but rises to 59 μm² per μm³ by 5 eV. The sphere's plasmon needs ε₁ near −3.5 and a small ε₂."]}, "run_times": {"this_property": ["r²SCAN single point with independent-particle optics (16 atoms, 160 k-points, 80-point k-mesh for the optics, 218 bands, k·p interpolation between the k-points): 1.9 min on 16 vCPUs (Intel Xeon)."]}}